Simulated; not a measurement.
{"series": "Ta(CH3NCH2)(N(CH3)2)*, on the clean faces of conductors", "what_changes": "the face", "about": "These values are gathered from the members' own records, and the series may have further members that aren't given here. A pair of members is compared in the methods that have both. The methods disagree on it if two put it in opposite orders, each by more than any stated margin, and it's otherwise too close to tell if one is within that margin. Signs are counted likewise. A percentage is null where the mean size is within the margin. Agreement between methods doesn't show that they're right.", "quantities": [{"quantity": "the energy of Ta(solid) + 4 CH4(g) + 2 NH3(g) → Ta(CH3NCH2)(N(CH3)2)* + 5.5 H2(g), in eV", "methods_and_checks": ["Plane-wave PAW DFT. rev-vdW-DF2 made the structures and vibrations, from starts that learned potentials proposed, and r²SCAN+rVV10, optB88-vdW and RPBE are single points on those structures. optB88-vdW is close kin to rev-vdW-DF2, so their agreement shows little, and RPBE has no dispersion, so it binds large fragments too weakly. A star marks what is adsorbed. Each fragment is alone in its cell on a clean face, where a film that grows is crowded and rough. Energies are electronic, with no zero-point energy unless they say so. Against 9 binding energies of H, O and small molecules on Ru, Rh and Ir, derived from measurements, the mean absolute error was 0.33 eV (29% of the mean size) in rev-vdW-DF2, 0.49 (43%) in r²SCAN+rVV10, 0.33 (29%) in optB88-vdW and 0.29 (25%) in RPBE. In rev-vdW-DF2, all of them were too strong. RPBE's error is mostly that of NH₃ and two alkanes, which it binds too weakly or not at all. In rev-vdW-DF2, 7 differences between them of over 0.2 eV (0.61 on average) were 25% off, and 100% had the right sign. So rev-vdW-DF2 missed our pass mark (0.2 eV and 25%, with differences under 50% off and 85% right in sign). Trends between faces are barely tested. No measured case had a halogen, a precursor or a large ligand, or was on Mo or a compound. In all 26 whole reactions that were checked against tabulated enthalpies (of metal halides, carbonyls and RuO₄), all four methods put the way from the gaseous precursor to the film too far uphill, by a mean 1.6 to 1.9 eV a molecule (47% to 57% of the mean size). Their spread doesn't show this error, and how it's shared among the steps is unknown."], "members": [{"member": "Al₃Ta(110)", "rev-vdW-DF2": 2.64, "r²SCAN+rVV10": 3.07, "optB88-vdW": 2.45, "RPBE": 4.59}, {"member": "TaSi₂(10-12)", "rev-vdW-DF2": 1.94, "r²SCAN+rVV10": 2.26, "optB88-vdW": 1.84, "RPBE": 3.96}, {"member": "ε-TaN(10-11)", "rev-vdW-DF2": 1.17, "r²SCAN+rVV10": 1.45, "optB88-vdW": 0.9, "RPBE": 3.5}], "agreement": {"margin": 0.05, "all methods but RPBE": {"on_each_member's_sign": {"agree": 3, "disagree": 0}, "on_each_pair's_order": {"agree": 3, "disagree": 0}}, "all methods": {"on_each_member's_sign": {"agree": 3, "disagree": 0}, "on_each_pair's_order": {"agree": 3, "disagree": 0}}, "r²SCAN+rVV10 against rev-vdW-DF2": {"on_each_member's_sign": {"agree": 3, "disagree": 0}, "on_each_pair's_order": {"agree": 3, "disagree": 0}, "mean_difference": 0.343, "mean_absolute_difference_as_percent_of_the_mean_size": 17.9, "mean_absolute_difference_in_changes_between_members_as_percent_of_their_mean_size": 10.2}, "optB88-vdW against rev-vdW-DF2": {"on_each_member's_sign": {"agree": 3, "disagree": 0}, "on_each_pair's_order": {"agree": 3, "disagree": 0}, "mean_difference": -0.187, "mean_absolute_difference_as_percent_of_the_mean_size": 9.7, "mean_absolute_difference_in_changes_between_members_as_percent_of_their_mean_size": 11.6}, "RPBE against rev-vdW-DF2": {"on_each_member's_sign": {"agree": 3, "disagree": 0}, "on_each_pair's_order": {"agree": 3, "disagree": 0}, "mean_difference": 2.1, "mean_absolute_difference_as_percent_of_the_mean_size": 109.6, "mean_absolute_difference_in_changes_between_members_as_percent_of_their_mean_size": 25.9}}}]}